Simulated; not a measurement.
{"formula": "LuFe2", "space_group": "Fd-3m", "property": "electric field gradients and quadrupole couplings", "method": {"name": "r²SCAN", "program": "dft", "known_error": "In our tests on 74 crystals, none a known magnet or with a U, 83 quadrupole couplings lay typically 10% from the measured ones, but small ones can be far off, and in four salts with nearly degenerate d orbitals Fe's Mössbauer splittings were mostly 1.6 to 3 times too large."}, "notes": ["The gradients are for atoms at rest. Vzz is the tensor's principal value of largest size.", "Spin–orbit coupling is left out, which can move the gradients at and beside Lu. In our tests it moved some heavy elements' by next to nothing, and Bi's in Bi₂Se₃ by over half.", "The gradients are those of the magnetic state, whose order, uneven filling of the orbitals or slight distortion can give a site a gradient or an asymmetry that the structure's symmetry forbids. Where it makes a site's atoms differ, the largest is given.", "The remaining notes are on the crystal's structure and ground state.", "r²SCAN puts the magnetic metals Cr, Fe and Co too low in energy beside many of their compounds, so one that has been made can seem unstable, most of all where that element is among its competing phases.", "r²SCAN can give a metal moments that are too large, or that the real one lacks, and can choose the wrong order."], "values": {"sites": {"Lu": {"Vzz_1e21_V_per_m2": 0.0}, "Fe": {"Vzz_1e21_V_per_m2": -4.97, "asymmetry": 0.0, "Vzz_axis": "along ⟨111⟩"}}}, "structure": {"origin_choice": 2, "cell": {"a": 7.214}, "sites": [["Lu", "8a", 0.125, 0.125, 0.125], ["Fe", "16d", 0.5, 0.5, 0.5]], "relaxed_in": "r²SCAN", "starting_structure": "a calculated one from the Materials Project"}, "ground_state": {"method": "r²SCAN", "program": "dft", "energy_above_hull_meV_per_atom": 5, "magnetic_order": "ferromagnetic"}, "notes_on_the_results": {"notes": ["Among the atoms of Fe, Vzz lies along 4 different directions.", "By Löwdin's projections, Fe's d orbitals hold 6.77 electrons, and dxy + dx²−y² − (dxz + dyz)/2 − dz² is −0.06, with z along the axis of Vzz. These counts move charge from anions to cations, so they compare only between sites with like neighbours, and to about 0.03 electron. A positive imbalance makes Vzz more positive, but uneven p orbitals, which aren't counted, often outweigh it."]}, "run_times": {"this_property": ["r²SCAN single point with electric field gradients (6 atoms, 16×16×16 k-mesh, spin-polarised): 28 s on 16 vCPUs (AMD EPYC).", "r²SCAN single point with electric field gradients (6 atoms, 2,000 k-points, spin-polarised): 44 s on 4 vCPUs (AMD EPYC).", "r²SCAN single point (6 atoms, 1,024 k-points, spin-polarised): 36 s on 4 vCPUs (AMD EPYC).", "Together these used 13 vCPU-minutes."]}}